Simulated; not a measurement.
{"formula": "Li2CaP2O7", "space_group": "R32", "property": "effective masses", "method": {"name": "r²SCAN without spin–orbit coupling or phonons, as the bare bands' conductivity masses, averaged over each edge's carriers at 300 K", "program": "The DFT code and BoltzTraP2 26.3.1", "known_error": "We have no test on bands as narrow as its holes', whose masses depend strongly on the functional, and whose real carriers often hop as small polarons, while in our tests the electrons' masses of 12 semiconductors were 8% off HSE06's."}, "notes": ["A carrier's mass is the harmonic mean over directions.", "The distance to the next band is the least at one k-point, among the states within 0.1 eV of the edge.", "Coordinates of k are in the reciprocal axes of the conventional cell.", "The remaining notes are on the crystal's structure and ground state.", "The gap in r²SCAN is typically 20 to 30% too narrow, by our tests."], "values": {"electron_mass_mₑ": 0.62, "electron_masses_by_direction_mₑ": {"in the ab plane": 0.62, "along c": 0.63}, "electron_density_of_states_mass_mₑ": 0.61, "effective_density_of_conduction_states_at_300_K_per_cm3": 1.2e+19, "conduction_bottom_at": "Γ", "distance_to_the_next_conduction_band_eV": 1.99, "hole_mass_mₑ": 3.3, "hole_masses_by_direction_mₑ": {"in the ab plane": 10, "along c": 1.4}, "hole_density_of_states_mass_mₑ": 7.0, "effective_density_of_valence_states_at_300_K_per_cm3": 4.6e+20, "valence_top_at": "near k = (0, 0, 0.59)", "distance_to_the_next_valence_band_eV": 0.0}, "structure": {"cell": {"a": 5.127, "c": 21.018}, "sites": [["Li", "6c", 0, 0, 0.2468], ["Ca", "3a", 0, 0, 0], ["P", "6c", 0, 0, 0.4244], ["O", "3b", 0, 0, 0.5], ["O", "18f", 0.0034, 0.2864, 0.4042]], "relaxed_in": "r²SCAN", "starting_structure": "a calculated one from the Alexandria database"}, "ground_state": {"method": "r²SCAN", "program": "dft", "energy_above_hull_meV_per_atom": 58, "magnetic_order": "none"}, "run_times": {"this_property": ["r²SCAN single point with band energies (12 atoms, 108 k-points, bands at 40 k-points): 21 s on 4 vCPUs (Intel Xeon).", "r²SCAN single point with band energies, 5 runs (12 atoms, 108 k-points): from 6 s (bands at 258 k-points) to 19 s (bands at 320 k-points) on 16 vCPUs, summing to 54 s.", "BoltzTraP2, band interpolation and Boltzmann transport (12 atoms, 5 bands, 704 irreducible k-points): 25 s on 4 vCPUs (AMD EPYC).", "Together these used 17 vCPU-minutes."]}}